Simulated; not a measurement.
{"material": "amorphous Ta₀.₉La₀.₁O₂.₄ on monolayer MoS₂", "family": "amorphous insulators on monolayer channels", "design": {"channel": "MoS2", "host": "Ta", "guest": "La", "share": 0.1, "nitrogen": 0}, "what": "one periodic stack of amorphous Ta₀.₉La₀.₁O₂.₄ and monolayer MoS₂, with two interfaces", "formula": "La3Mo12Ta27H8O76S24", "method": "A stack is periodic, with one perfect trigonal prismatic sheet of 12 formula units between the two faces of a film of the insulator. The film was melted and quenched alone by the learned potential PET-MAD, with every mass set to 25 u, and four hydrogens on each face, which extra anions balance (two H₂O in an oxide). Restraints kept it within 21 Å, the anions apart, and each hydrogen on an anion near its face. That potential, with D3's dispersion, laid the sheet on the film and set the stack's height. Then r²SCAN+rVV10 relaxed its atoms for up to about eight steps at Γ, and r²SCAN at one other k-point lined up the sheet and the film's middle by the potentials at their atoms. The insulator's edges are medians over 6 cells of the glass alone, which PET-MAD quenched and r²SCAN relaxed. They are from PBE0 with 1/ε∞ of exact exchange, in one snapshot of PET-MAD's zero-point and 300 K vibrations. The sheet is cut from the 2H crystal, as r²SCAN+rVV10 relaxes that. Its edges are the free sheet's in HSE06, each moved as spin–orbit coupling moves r²SCAN's. The code is our DFT code, but for the crystal, the spin–orbit shifts and the glass's ε∞, which are VASP's.", "check_against_measurements": {"summary": "This method failed its check, against 20 barriers for holes by photoemission on MoS₂ and WS₂ of one or more layers. A change of insulator was 1.31 eV off (root mean square), where 0.5 was allowed and predicting no change gives 1.28. The values were 1.0 eV off, and the worst, one each of TiO₂ and ZnO, 2.5 eV. Three changes of channel on silica were 0.95 eV off, against 0.57. Six conduction edges by internal photoemission were from 0.4 eV too low to 1.4 eV too high. These figures are from before hydrogen was tethered to the anions in the melt. The channel's gap, which the barrier for electrons subtracts, is unchecked, as are the density, the permittivity and the bonds.", "properties": {}}, "caveats": ["The barriers rest on the dipoles of the film's faces, which the potential and the assumed amount of hydrogen set, and the standard errors leave that out. The potential feels no long-range field, and nothing keeps a film unpolarised. So a stack's barriers are for the film's middle, between faces whose own can differ by 2 eV. An insulator that is grown on a sheet may meet it quite differently, and its screening of the sheet's gap isn't included.", "A stack has a gap if r²SCAN gives it over 0.3 eV at its one k-point. The others are averaged in, and the mean is unsound if they are the majority.", "By our own rule, a cell is partly crystallised if its cations' strongest Bragg peak is over half a perfect crystal's. Glassy ones have 0.15 to 0.4 of it, and some lie between.", "The hybrid's gaps of these glasses can miss those of real films by about 2 eV either way. Silica's is 9.9 eV against a measured 8.9 (Afanas'ev and Stesmans, 2000).", "The quick quench leaves defects in some films, such as molecules of water, or silicon with under four anions."], "this_stack": {"electron_barrier_ev": 0.968, "hole_barrier_ev": 2.512, "r2scan_gap_at_one_k_point_ev": 2.133}, "mean_of_all_stacks": {"electron_barrier_ev": 1.237, "hole_barrier_ev": 2.247, "percent_with_a_gap": 100.0}, "partly_crystallised": false, "strongest_bragg_peak_of_the_cations": 0.325, "closest_pair_across_without_hydrogen": {"atoms": "S–O", "angstrom": 3.02}, "hydrogens_on_no_anion": 0, "oxygens_with_two_or_more_hydrogens": 1, "quench_ps": 14.4, "structure_from_learned_potential": {"lattice_angstrom": [[11.0, 0.0, 0.0], [-5.5, 9.526, 0.0], [0.0, 0.0, 25.338]], "sites_fractional": [["Mo", 0.1532, 0.6301, 0.0607], ["S", 0.8199, 0.2968, 0.9994], ["S", 0.8212, 0.2982, 0.1218], ["Mo", 0.3196, 0.9626, 0.0609], ["S", 0.9877, 0.6307, 0.9991], ["S", 0.9866, 0.6302, 0.1217], ["Mo", 0.1534, 0.1293, 0.0598], ["S", 0.8214, 0.7974, 0.9991], ["S", 0.8208, 0.7965, 0.1218], ["Mo", 0.32, 0.4627, 0.06], ["S", 0.9865, 0.1299, 0.999], ["S", 0.9882, 0.1308, 0.1217], ["Mo", 0.4859, 0.7962, 0.0611], ["S", 0.1534, 0.464, 0.9989], ["S", 0.1539, 0.4634, 0.1216], ["Mo", 0.4868, 0.2957, 0.0596], ["S", 0.1543, 0.9628, 0.999], ["S", 0.1532, 0.9642, 0.1217], ["Mo", 0.6543, 0.63, 0.0601], ["S", 0.32, 0.296, 0.9983], ["S", 0.3199, 0.295, 0.1205], ["Mo", 0.8211, 0.9634, 0.0607], ["S", 0.4871, 0.631, 0.9991], ["S", 0.4874, 0.6294, 0.1214], ["Mo", 0.6536, 0.1298, 0.0611], ["S", 0.3196, 0.7964, 0.9996], ["S", 0.3192, 0.7964, 0.1225], ["Mo", 0.8208, 0.464, 0.0601], ["S", 0.4869, 0.1275, 0.9996], ["S", 0.4866, 0.1306, 0.1219], ["Mo", 0.9877, 0.7968, 0.0604], ["S", 0.6542, 0.4634, 0.9985], ["S", 0.6535, 0.4625, 0.1209], ["Mo", 0.9873, 0.2968, 0.0603], ["S", 0.6525, 0.9619, 0.0004], ["S", 0.6542, 0.9637, 0.1224], ["O", 0.19, 0.7948, 0.2835], ["Ta", 0.4096, 0.6065, 0.3714], ["O", 0.6399, 0.7153, 0.6456], ["O", 0.2712, 0.6653, 0.3595], ["O", 0.6359, 0.5515, 0.2373], ["Ta", 0.1897, 0.0986, 0.5138], ["Ta", 0.3696, 0.9038, 0.8285], ["O", 0.937, 0.3588, 0.3321], ["O", 0.3365, 0.4424, 0.2188], ["O", 0.2691, 0.432, 0.3241], ["Ta", 0.5591, 0.9594, 0.3896], ["O", 0.5535, 0.7834, 0.3975], ["O", 0.8696, 0.6857, 0.6946], ["O", 0.5309, 0.5383, 0.3475], ["O", 0.3392, 0.502, 0.617], ["O", 0.934, 0.2179, 0.4796], ["O", 0.5768, 0.1583, 0.3965], ["O", 0.8821, 0.1895, 0.8062], ["O", 0.193, 0.2484, 0.7434], ["Ta", 0.4611, 0.4162, 0.4647], ["O", 0.5843, 0.6073, 0.4831], ["O", 0.4721, 0.1956, 0.8844], ["Ta", 0.264, 0.6311, 0.6227], ["O", 0.5306, 0.4401, 0.8276], ["O", 0.5095, 0.1385, 0.678], ["O", 0.7969, 0.8247, 0.5765], ["O", 0.2089, 0.9697, 0.7268], ["O", 0.9869, 0.8905, 0.5145], ["Ta", 0.352, 0.3873, 0.793], ["O", 0.5343, 0.0831, 0.7951], ["Ta", 0.4654, 0.4846, 0.2741], ["O", 0.8447, 0.0245, 0.6257], ["O", 0.0036, 0.9854, 0.7882], ["O", 0.8469, 0.4206, 0.4317], ["La", 0.9238, 0.0845, 0.7237], ["O", 0.2338, 0.9596, 0.4892], ["O", 0.216, 0.7873, 0.6433], ["Ta", 0.0552, 0.7891, 0.4685], ["O", 0.1098, 0.1138, 0.4494], ["O", 0.2512, 0.5698, 0.6976], ["O", 0.2495, 0.2314, 0.8382], ["Ta", 0.2719, 0.3645, 0.6704], ["O", 0.6852, 0.9309, 0.7516], ["O", 0.0542, 0.131, 0.5544], ["O", 0.8181, 0.9136, 0.4458], ["O", 0.0626, 0.262, 0.2467], ["O", 0.3926, 0.8334, 0.7591], ["Ta", 0.0767, 0.3097, 0.3135], ["Ta", 0.8357, 0.3104, 0.7781], ["Ta", 0.8097, 0.4913, 0.5018], ["O", 0.7367, 0.0881, 0.8944], ["Ta", 0.0749, 0.8096, 0.6848], ["O", 0.1046, 0.5125, 0.5893], ["Ta", 0.7565, 0.7697, 0.5007], ["O", 0.1963, 0.0263, 0.5851], ["O", 0.6477, 0.452, 0.6478], ["O", 0.6705, 0.3461, 0.3315], ["O", 0.4163, 0.7765, 0.5834], ["O", 0.2946, 0.5192, 0.7995], ["O", 0.4774, 0.9129, 0.8855], ["O", 0.7606, 0.597, 0.5517], ["O", 0.7511, 0.3377, 0.8413], ["O", 0.3247, 0.039, 0.3421], ["O", 0.081, 0.272, 0.6548], ["O", 0.6502, 0.0548, 0.5781], ["O", 0.9767, 0.7759, 0.6115], ["O", 0.0986, 0.6981, 0.7361], ["O", 0.2489, 0.9772, 0.8365], ["O", 0.76, 0.1853, 0.7175], ["O", 0.3479, 0.2871, 0.5167], ["O", 0.7697, 0.1111, 0.3902], ["O", 0.0262, 0.6304, 0.502], ["O", 0.0203, 0.4537, 0.7692], ["O", 0.4418, 0.4473, 0.722], ["O", 0.0192, 0.1559, 0.3584], ["Ta", 0.7604, 0.6487, 0.6309], ["Ta", 0.9911, 0.9645, 0.6003], ["O", 0.8052, 0.3665, 0.5479], ["Ta", 0.5238, 0.3103, 0.6955], ["O", 0.1064, 0.7925, 0.3967], ["O", 0.411, 0.2249, 0.7656], ["O", 0.35, 0.492, 0.432], ["Ta", 0.5648, 0.287, 0.821], ["O", 0.4055, 0.2879, 0.4058], ["La", 0.4109, 0.9951, 0.6018], ["Ta", 0.465, 0.2226, 0.3504], ["O", 0.3875, 0.8987, 0.4206], ["O", 0.4226, 0.296, 0.2896], ["O", 0.3517, 0.256, 0.6509], ["Ta", 0.1906, 0.0713, 0.7861], ["Ta", 0.2029, 0.6193, 0.7662], ["Ta", 0.7767, 0.2996, 0.3769], ["Ta", 0.9359, 0.1027, 0.4293], ["La", 0.9282, 0.2563, 0.5756], ["O", 0.024, 0.9687, 0.6733], ["Ta", 0.5775, 0.9973, 0.7284], ["Ta", 0.6452, 0.8874, 0.5964], ["O", 0.4836, 0.9295, 0.325], ["O", 0.5422, 0.9147, 0.6616], ["O", 0.6725, 0.3571, 0.7494], ["Ta", 0.2647, 0.8348, 0.3534], ["O", 0.4677, 0.6705, 0.2886], ["O", 0.8521, 0.6857, 0.4549], ["O", 0.2269, 0.7117, 0.8337], ["O", 0.6203, 0.3952, 0.474], ["O", 0.6359, 0.8442, 0.5224], ["H", 0.2343, 0.3778, 0.2202], ["H", 0.7173, 0.5502, 0.2491], ["H", 0.1931, 0.8603, 0.2581], ["H", 0.4094, 0.6962, 0.2681], ["H", 0.7918, 0.1047, 0.862], ["H", 0.7463, 0.1791, 0.9014], ["H", 0.3824, 0.1802, 0.8949], ["H", 0.5826, 0.9829, 0.89]]}, "structure_after_r2scan": {"lattice_angstrom": [[11.0, 0.0, 0.0], [-5.5, 9.526, 0.0], [0.0, 0.0, 25.338]], "sites_fractional": [["Mo", 0.1387, 0.5786, 0.0576], ["S", 0.8054, 0.2456, 0.9968], ["S", 0.8063, 0.2459, 0.1195], ["Mo", 0.3056, 0.9118, 0.058], ["S", 0.9722, 0.5788, 0.996], ["S", 0.9722, 0.579, 0.1193], ["Mo", 0.1388, 0.0786, 0.0575], ["S", 0.8061, 0.7461, 0.9958], ["S", 0.8056, 0.7451, 0.1192], ["Mo", 0.3059, 0.4124, 0.0572], ["S", 0.9721, 0.0785, 0.9959], ["S", 0.9726, 0.0788, 0.1194], ["Mo", 0.472, 0.7453, 0.0576], ["S", 0.1387, 0.4121, 0.9958], ["S", 0.1393, 0.4121, 0.1189], ["Mo", 0.4725, 0.2453, 0.0577], ["S", 0.1395, 0.9121, 0.996], ["S", 0.1386, 0.9121, 0.1193], ["Mo", 0.6393, 0.579, 0.0572], ["S", 0.3058, 0.245, 0.9959], ["S", 0.3055, 0.2456, 0.1189], ["Mo", 0.8058, 0.9121, 0.0578], ["S", 0.4725, 0.5793, 0.9955], ["S", 0.473, 0.5791, 0.1183], ["Mo", 0.6387, 0.0782, 0.0582], ["S", 0.3051, 0.7453, 0.9961], ["S", 0.3053, 0.7447, 0.1195], ["Mo", 0.8056, 0.4125, 0.0577], ["S", 0.4724, 0.0779, 0.9968], ["S", 0.4721, 0.0788, 0.1197], ["Mo", 0.9724, 0.7455, 0.0575], ["S", 0.6391, 0.412, 0.9958], ["S", 0.6389, 0.4124, 0.1191], ["Mo", 0.9727, 0.2452, 0.0577], ["S", 0.6385, 0.9114, 0.9967], ["S", 0.6388, 0.9113, 0.1197], ["O", 0.1957, 0.818, 0.2843], ["Ta", 0.4135, 0.62, 0.3685], ["O", 0.6461, 0.7364, 0.6481], ["O", 0.2757, 0.6807, 0.3581], ["O", 0.6251, 0.5638, 0.2297], ["Ta", 0.1949, 0.1159, 0.5144], ["Ta", 0.3715, 0.9214, 0.8301], ["O", 0.9422, 0.3724, 0.3349], ["O", 0.3241, 0.4329, 0.2188], ["O", 0.269, 0.4407, 0.3242], ["Ta", 0.5637, 0.9725, 0.3897], ["O", 0.5583, 0.7955, 0.395], ["O", 0.875, 0.7089, 0.6971], ["O", 0.5339, 0.5526, 0.3432], ["O", 0.346, 0.5212, 0.6179], ["O", 0.9385, 0.2319, 0.4806], ["O", 0.5816, 0.1715, 0.397], ["O", 0.8865, 0.2085, 0.807], ["O", 0.2002, 0.2681, 0.7444], ["Ta", 0.4659, 0.4346, 0.4662], ["O", 0.5888, 0.6265, 0.4846], ["O", 0.4781, 0.2133, 0.8871], ["Ta", 0.2708, 0.6504, 0.6239], ["O", 0.5354, 0.4561, 0.83], ["O", 0.5143, 0.1587, 0.6797], ["O", 0.8026, 0.8441, 0.579], ["O", 0.2146, 0.9897, 0.7277], ["O", 0.9925, 0.908, 0.5164], ["Ta", 0.3591, 0.4068, 0.7954], ["O", 0.536, 0.1006, 0.7968], ["Ta", 0.4623, 0.491, 0.2709], ["O", 0.8505, 0.0464, 0.6262], ["O", 0.0083, 0.0036, 0.7881], ["O", 0.8513, 0.435, 0.4351], ["La", 0.9298, 0.1059, 0.7249], ["O", 0.2384, 0.9767, 0.4898], ["O", 0.2229, 0.8066, 0.6444], ["Ta", 0.0594, 0.8058, 0.4692], ["O", 0.1139, 0.1284, 0.4503], ["O", 0.2587, 0.5909, 0.6983], ["O", 0.2524, 0.2505, 0.8393], ["Ta", 0.279, 0.3851, 0.6718], ["O", 0.6911, 0.9514, 0.7537], ["O", 0.0609, 0.1498, 0.5555], ["O", 0.8222, 0.9278, 0.4475], ["O", 0.0558, 0.2656, 0.2479], ["O", 0.3972, 0.8516, 0.7607], ["Ta", 0.076, 0.318, 0.3142], ["Ta", 0.8413, 0.3305, 0.7792], ["Ta", 0.8163, 0.5107, 0.5033], ["O", 0.7411, 0.0674, 0.8913], ["Ta", 0.081, 0.8289, 0.6864], ["O", 0.1115, 0.5323, 0.5903], ["Ta", 0.7614, 0.7853, 0.5033], ["O", 0.2026, 0.0449, 0.586], ["O", 0.6553, 0.4727, 0.6497], ["O", 0.6779, 0.3649, 0.3351], ["O", 0.4242, 0.7964, 0.5849], ["O", 0.3026, 0.5404, 0.8005], ["O", 0.4785, 0.9255, 0.8861], ["O", 0.7681, 0.6195, 0.5528], ["O", 0.756, 0.3542, 0.8425], ["O", 0.331, 0.056, 0.3459], ["O", 0.0878, 0.2924, 0.6559], ["O", 0.6536, 0.0739, 0.5785], ["O", 0.9833, 0.795, 0.6132], ["O", 0.1045, 0.7161, 0.7361], ["O", 0.252, 0.9968, 0.8379], ["O", 0.7638, 0.2044, 0.7187], ["O", 0.3509, 0.3053, 0.5179], ["O", 0.7739, 0.125, 0.3916], ["O", 0.0322, 0.6487, 0.5035], ["O", 0.0272, 0.4718, 0.7694], ["O", 0.4488, 0.4656, 0.7237], ["O", 0.0208, 0.1649, 0.3593], ["Ta", 0.7669, 0.6701, 0.6335], ["Ta", 0.9977, 0.9846, 0.6013], ["O", 0.812, 0.3884, 0.5508], ["Ta", 0.5301, 0.3313, 0.6977], ["O", 0.1112, 0.8066, 0.3975], ["O", 0.4165, 0.2445, 0.7677], ["O", 0.3589, 0.5107, 0.4307], ["Ta", 0.5691, 0.3021, 0.8241], ["O", 0.415, 0.3086, 0.407], ["La", 0.4163, 0.0151, 0.6036], ["Ta", 0.4724, 0.2405, 0.3518], ["O", 0.392, 0.9106, 0.421], ["O", 0.4304, 0.3077, 0.2894], ["O", 0.3592, 0.2776, 0.6518], ["Ta", 0.1955, 0.0912, 0.7875], ["Ta", 0.2091, 0.6378, 0.7678], ["Ta", 0.7825, 0.315, 0.3794], ["Ta", 0.9387, 0.1159, 0.4301], ["La", 0.9358, 0.2766, 0.5765], ["O", 0.0303, 0.9901, 0.6739], ["Ta", 0.5821, 0.016, 0.7304], ["Ta", 0.6511, 0.9082, 0.5979], ["O", 0.4878, 0.9446, 0.3251], ["O", 0.5492, 0.9355, 0.6632], ["O", 0.6772, 0.3751, 0.7514], ["Ta", 0.2697, 0.8512, 0.3538], ["O", 0.4619, 0.6781, 0.2851], ["O", 0.8569, 0.7027, 0.4562], ["O", 0.2257, 0.7295, 0.834], ["O", 0.6249, 0.4138, 0.4773], ["O", 0.6432, 0.864, 0.5242], ["H", 0.2211, 0.372, 0.2207], ["H", 0.7219, 0.598, 0.2387], ["H", 0.2027, 0.8802, 0.2564], ["H", 0.4029, 0.7028, 0.2648], ["H", 0.7926, 0.1007, 0.8578], ["H", 0.7687, 0.1527, 0.9111], ["H", 0.3906, 0.1979, 0.9017], ["H", 0.5873, 0.9832, 0.8885]]}, "definitions": "The barrier for holes is the channel's valence edge less the insulator's, and that for electrons is the insulator's conduction edge less the channel's. By our own rule, the glass's valence edge passes over one filled level for every 20 anions, which in oxides usually puts it 0.2 to 0.7 eV under the highest, and with nitrogen can put it further. Its conduction edge passes over up to as many empty levels that are spread over fewer than ten atoms.", "run_times": ["r²SCAN and HSE06 on the channel in our DFT code, 2 runs (3 to 12 atoms): 8 to 30 s each on 16 vCPUs (AMD EPYC, Intel Xeon).", "melt, quench and vibrations of the glass with PET-MAD, 6 runs (102 atoms): 1,970 to 2,643 s each on 4 vCPUs (AMD EPYC).", "r²SCAN relaxation of the glass in our DFT code, 6 runs (102 atoms): 142 to 890 s each on 16 vCPUs (AMD EPYC, Intel Xeon).", "levels of the glass in our DFT code, once with HSE06 and twice with dielectric-dependent PBE0, 6 runs (102 atoms): 246 to 553 s each on 16 vCPUs (AMD EPYC).", "melt and quench of the film with PET-MAD, 16 runs (114 atoms): 677 to 2,527 s each on 4 vCPUs (AMD EPYC, Intel Xeon).", "relaxation of the sheet on the film with PET-MAD and D3, 16 runs (150 atoms): 354 to 750 s each on 4 vCPUs (AMD EPYC).", "r²SCAN+rVV10 relaxation of the stack in our DFT code, 16 runs (150 atoms): 63 to 152 s each on 16 vCPUs (AMD EPYC, Intel Xeon)."]}